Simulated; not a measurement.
{"formula": "RbMgNiCl6", "space_group": "C2", "property": "Bader charges", "method": {"name": "r²SCAN+U+rVV10 (U = 2.4 eV on Ni), with Bader's analysis of the density", "program": "our DFT code", "known_error": "In our tests on over 100 crystals, our DFT code's and VASP's mean charges of an element differed by 0.01 e in the median, and by about 0.3 e at most, in perchlorates, where our DFT code's match a calculation with all the electrons."}, "notes": ["Sites are numbered by element in the order of the structure's list, and are given only where an element's atoms differ by 0.05 e or more.", "A Bader charge is not an oxidation state: in a salt it's usually smaller, and in an alloy it also counts how the atoms share the space.", "Our own script averages the atoms' charges, and gives any maximum of the density on a bond between two like atoms of a non-metal or metalloid to those atoms.", "The remaining notes are on the crystal's structure and ground state.", "In our tests on five chlorides and bromides, the gap in r²SCAN with a U was up to 1.5 eV too narrow.", "r²SCAN+U+rVV10 can choose the wrong magnetic order, or give one to a crystal that really has none."], "values": {"mean_charges_e": {"Rb": 0.89, "Mg": 1.74, "Ni": 1.19, "Cl": -0.64}, "charges_of_unlike_sites_e": {"Cl1": -0.58, "Cl2": -0.6, "Cl3": -0.73}, "mean_basin_volumes_Å3": {"Rb": 28.4, "Mg": 5.4, "Ni": 9.3, "Cl": 30.3}}, "structure": {"cell": {"a": 6.411, "b": 10.413, "c": 7.311, "beta": 92.71}, "sites": [["Rb", "2a", 0, 0, 0], ["Mg", "2b", 0, 0.6713, 0.5], ["Ni", "2b", 0, 0.3256, 0.5], ["Cl", "4c", 0.1371, 0.4821, 0.6805], ["Cl", "4c", 0.1727, 0.1778, 0.6763], ["Cl", "4c", 0.2002, 0.8118, 0.7036]], "relaxed_in": "r²SCAN+U+rVV10 (U = 2.4 eV on Ni)", "starting_structure": "a calculated one from the Alexandria database"}, "ground_state": {"method": "r²SCAN+U+rVV10", "program": "our DFT code", "energy_above_hull_meV_per_atom": 111, "magnetic_order": "antiferromagnetic"}, "notes_on_the_results": {"notes": ["The basins leave out 8% of the cell, where the density is under 0.001 electrons per bohr³."]}, "run_times": {"this_property": ["Our DFT code, r²SCAN+U+rVV10 single point with Bader charges (18 atoms, 96 k-points, spin-polarised): 80 s on 16 vCPUs (Intel Xeon)."]}}